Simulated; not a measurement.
{"material": "amorphous Si₉₄Al₆ oxide", "family": "silicate glasses and oxynitrides", "design": {"base": "Si", "second": "Al", "second_percent": 6, "third": null, "third_percent": 0, "fourth": null, "fourth_percent": 0, "nitrogen": 0}, "nominal_atomic_percent": {"Al": 2.02, "O": 66.33, "Si": 31.65}, "method": "One cell of this glass, which learned potentials quenched from the melt and DFT then relaxed. One cell's values scatter about the glass's. Springs kept the hot anions from pairing. So fast a quench leaves more disorder than a real glass has, and the composition may really crystallise or unmix. VASP then calculated the cells in r²SCAN+rVV10 at one k-point, without spin. A cell counts as relaxed if no force is over 0.15 eV/Å. A learned potential proposes how the ions follow a strain or a field, and directions in which it slides are pinned. That can leave one cell's modulus a fifth too high. The moduli are Voigt's averages, an upper bound. Neighbours are counted within 1.32 times the cation's usual distance to its three nearest anions, and their means are over the cations. The mean bond length averages each kind of bond's median. The formation energy is from the elements' crystals and molecules, whose runs had their own cutoff and k-meshes, with no correction. The electrons' responses are plain r²SCAN's. The spectrum is of independent electrons on a finer mesh, with the empty bands raised by HSE06's shift. Tauc's line is fitted where α is 30,000 to 200,000 per cm, and no gap is given where it ends well below the cells' lowest transitions. The index is at 633 nm, from ε∞ in a finite field, with that spectrum's dispersion.", "check_against_measurements": {"summary": "Against measurements on dense films and bulk glasses of oxides and oxynitrides, this method's mean error, and its root-mean-square error in a change, were: density 1% low and 5% (45 cases); Young's modulus 18% low and 21% (29 cases); index 1% high and 3% (34 cases); dielectric constant κ 3% low and 37% (76 cases); Tauc gap 13% low and 23% (31 cases, and 1 with no value). Over amorphous materials of all sorts, they were 1% high and 2% for 50 bond lengths, and 1% high and 13% for 53 coordination numbers. No formation energy or thermal conductivity was compared.", "properties": {"density": {"bar": "met", "least_change_taken_as_resolved": "12%"}, "Young's modulus": {"bar": "missed, with an error in a change of 21% (23% among films), against a bar of 11% and 64% for predicting no change", "least_change_taken_as_resolved": "26%"}, "refractive index": {"bar": "missed, with an error in a change of 4.1% among films, against a bar of 3.5% and 19% for predicting no change", "least_change_taken_as_resolved": "7%"}, "dielectric constant κ": {"bar": "missed, with an error in a change of 37% (45% among films), against a bar of 15% and 90% for predicting no change", "least_change_taken_as_resolved": "57%"}, "Tauc gap": {"bar": "missed, with an error in a change of 23%, against a bar of 9% and 39% for predicting no change", "least_change_taken_as_resolved": "26%"}, "mean bond length": {"bar": "missed, with an error in a change of 2.7% among films, against a bar of 2% and 22% for predicting no change", "least_change_taken_as_resolved": "4%"}, "mean coordination number": {"bar": "missed, with an error in a change of 13% (15% among films), against a bar of 10% and 69% for predicting no change", "least_change_taken_as_resolved": "17%"}}}, "atoms_in_the_cell": {"Al": 2, "O": 67, "Si": 32}, "density_g_per_cm3": 2.192, "youngs_modulus_gpa": 70.417, "mean_coordination": 3.971, "mean_bond_length_angstrom": 1.623, "formation_energy_ev_per_atom": -2.95, "bulk_modulus_gpa": 46.427, "shear_modulus_gpa": 28.23, "failures": [], "structure_from_the_learned_potential": {"cubic_cell_side_angstrom": 11.534, "positions_angstrom": {"Al": [[9.481, 5.071, 11.31], [8.222, 0.275, 3.157]], "O": [[3.559, 1.527, 0.013], [0.866, 9.709, 11.089], [2.389, 9.682, 4.663], [4.058, 5.861, 9.729], [2.783, 7.04, 4.29], [11.052, 2.467, 5.401], [4.71, 2.014, 6.98], [11.223, 4.754, 0.813], [6.374, 6.882, 1.44], [6.314, 3.847, 3.361], [6.538, 0.392, 3.044], [3.912, 7.665, 2.071], [4.097, 5.241, 3.11], [11.082, 3.31, 3.012], [9.379, 4.284, 6.78], [9.875, 9.289, 10.871], [7.069, 4.965, 5.698], [2.161, 2.694, 6.15], [3.272, 10.632, 11.072], [4.091, 2.937, 2.054], [0.338, 1.946, 7.815], [9.805, 8.519, 4.217], [10.533, 6.105, 5.177], [1.323, 0.457, 9.8], [0.563, 7.791, 3.481], [7.88, 5.84, 8.119], [3.716, 7.839, 7.792], [8.043, 1.382, 11.107], [8.777, 8.364, 8.665], [2.363, 9.82, 8.821], [4.854, 8.321, 11.353], [10.353, 2.211, 0.775], [5.042, 3.284, 9.225], [1.907, 5.994, 1.773], [9.449, 1.276, 3.696], [9.474, 6.382, 10.223], [7.092, 3.245, 7.602], [4.221, 3.061, 4.655], [5.939, 9.388, 2.057], [0.723, 3.021, 10.201], [4.71, 5.333, 7.511], [8.582, 10.241, 2.755], [0.4, 4.481, 6.81], [2.965, 3.962, 11.341], [10.405, 6.496, 7.758], [8.855, 7.774, 1.862], [8.067, 10.834, 9.592], [8.442, 5.277, 1.102], [3.981, 10.211, 6.741], [1.458, 2.664, 1.4], [0.621, 8.086, 5.821], [4.312, 11.364, 1.827], [6.412, 1.107, 8.872], [2.544, 4.043, 8.732], [10.822, 9.478, 1.76], [5.043, 9.717, 9.123], [7.236, 8.824, 10.745], [8.815, 3.687, 4.224], [10.366, 1.261, 9.864], [4.88, 10.303, 4.243], [1.26, 5.645, 10.591], [5.815, 0.026, 11.166], [3.299, 0.62, 5.174], [0.001, 7.391, 0.439], [5.977, 7.384, 9.021], [7.777, 6.045, 3.494], [9.268, 3.624, 10.42]], "Si": [[7.864, 6.495, 1.944], [10.077, 2.686, 4.122], [7.068, 0.441, 10.19], [3.772, 9.436, 8.127], [5.456, 10.752, 2.8], [11.011, 7.58, 4.719], [1.922, 10.544, 10.205], [5.301, 8.072, 1.359], [7.5, 4.618, 4.178], [4.699, 3.766, 3.302], [4.094, 4.501, 8.815], [3.63, 10.581, 5.21], [5.826, 2.39, 8.114], [11.452, 3.176, 1.472], [9.11, 6.759, 8.718], [0.607, 2.888, 6.527], [0.812, 6.03, 0.575], [4.297, 0.114, 0.238], [3.128, 6.467, 2.797], [9.476, 2.128, 10.909], [0.325, 1.649, 9.387], [8.562, 9.329, 9.954], [11.159, 8.966, 0.263], [1.721, 8.222, 4.591], [4.651, 6.701, 8.434], [3.604, 2.092, 5.768], [9.543, 8.999, 2.663], [5.789, 8.604, 10.076], [7.813, 4.592, 7.085], [10.59, 5.354, 6.636], [3.014, 2.761, 0.88], [1.843, 4.191, 10.185]]}}, "structure_relaxed_by_dft": {"cubic_cell_side_angstrom": 11.532, "positions_angstrom": {"Al": [[9.486, 5.069, 11.311], [8.211, 0.294, 3.15]], "O": [[3.567, 1.525, 0.01], [0.859, 9.698, 11.075], [2.386, 9.679, 4.656], [4.051, 5.866, 9.728], [2.78, 7.038, 4.29], [11.055, 2.478, 5.404], [4.71, 2.012, 6.985], [11.218, 4.75, 0.812], [6.375, 6.874, 1.424], [6.325, 3.849, 3.354], [6.529, 0.391, 3.036], [3.913, 7.656, 2.071], [4.098, 5.235, 3.124], [11.09, 3.311, 3.014], [9.382, 4.279, 6.785], [9.862, 9.278, 10.883], [7.073, 4.962, 5.699], [2.17, 2.692, 6.148], [3.264, 10.623, 11.075], [4.101, 2.939, 2.049], [0.344, 1.959, 7.819], [9.794, 8.518, 4.213], [10.532, 6.095, 5.162], [1.322, 0.462, 9.807], [0.559, 7.785, 3.469], [7.881, 5.835, 8.125], [3.707, 7.838, 7.786], [8.038, 1.376, 11.118], [8.775, 8.36, 8.667], [2.362, 9.828, 8.815], [4.846, 8.316, 11.344], [10.35, 2.21, 0.778], [5.036, 3.284, 9.233], [1.908, 5.977, 1.778], [9.43, 1.292, 3.704], [9.489, 6.38, 10.222], [7.089, 3.244, 7.61], [4.236, 3.053, 4.652], [5.942, 9.379, 2.049], [0.715, 3.021, 10.209], [4.707, 5.327, 7.508], [8.588, 10.264, 2.755], [0.412, 4.489, 6.808], [2.973, 3.961, 11.33], [10.4, 6.5, 7.744], [8.848, 7.785, 1.859], [8.061, 10.828, 9.598], [8.456, 5.279, 1.11], [3.979, 10.206, 6.732], [1.464, 2.669, 1.393], [0.611, 8.084, 5.812], [4.298, 11.346, 1.83], [6.41, 1.109, 8.882], [2.538, 4.04, 8.73], [10.824, 9.485, 1.764], [5.04, 9.717, 9.115], [7.23, 8.813, 10.743], [8.83, 3.714, 4.218], [10.357, 1.264, 9.862], [4.885, 10.284, 4.241], [1.258, 5.643, 10.593], [5.81, 0.009, 11.169], [3.309, 0.62, 5.165], [11.528, 7.387, 0.454], [5.973, 7.381, 9.011], [7.77, 6.061, 3.496], [9.257, 3.625, 10.422]], "Si": [[7.864, 6.5, 1.941], [10.08, 2.697, 4.126], [7.063, 0.436, 10.199], [3.767, 9.436, 8.12], [5.453, 10.739, 2.795], [11.001, 7.575, 4.708], [1.917, 10.542, 10.203], [5.298, 8.063, 1.352], [7.504, 4.628, 4.175], [4.71, 3.762, 3.3], [4.088, 4.501, 8.817], [3.631, 10.576, 5.202], [5.823, 2.39, 8.122], [11.453, 3.175, 1.471], [9.114, 6.756, 8.717], [0.619, 2.895, 6.529], [0.812, 6.028, 0.581], [4.291, 0.106, 0.24], [3.13, 6.458, 2.799], [9.468, 2.128, 10.911], [0.322, 1.651, 9.39], [8.557, 9.324, 9.957], [11.155, 8.963, 0.267], [1.716, 8.219, 4.585], [4.644, 6.7, 8.425], [3.613, 2.09, 5.766], [9.536, 9.009, 2.66], [5.783, 8.601, 10.069], [7.813, 4.587, 7.089], [10.592, 5.353, 6.627], [3.024, 2.761, 0.874], [1.837, 4.188, 10.185]]}}, "run_times": ["melt and quench on the learned potential PET-MAD-S 1.6 (with VASP's single points, to correct its pressure), 6 runs (101 atoms): 4,944 to 7,019 s each on 4 vCPUs (AMD EPYC).", "r²SCAN+rVV10 relaxation in VASP, 6 runs (101 atoms): 194 to 413 s each on 16 vCPUs (AMD EPYC, Intel Xeon).", "r²SCAN response to a field in VASP, 4 runs (101 atoms): 1,042 to 2,317 s each on 16 vCPUs (AMD EPYC).", "r²SCAN+rVV10 force constants in VASP, 4 runs (101 atoms): 458 to 808 s each on 16 vCPUs (AMD EPYC, Intel Xeon).", "r²SCAN+rVV10 elastic constants in VASP, 6 runs (101 atoms): 796 to 1,877 s each on 16 vCPUs (AMD EPYC).", "HSE06 levels in VASP, 4 runs (101 atoms): 151 to 207 s each on 16 vCPUs (AMD EPYC).", "r²SCAN optical spectrum in VASP, 4 runs (101 atoms): 514 to 1,076 s each on 16 vCPUs (AMD EPYC).", "r²SCAN response to a field in VASP (again, by damped steps, as the Born charges had missed their sum rule), 3 runs (101 atoms): 1,732 to 3,153 s each on 16 vCPUs (AMD EPYC, Intel Xeon)."]}